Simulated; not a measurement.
{"formula": "BaBi2Te4", "space_group": "Cmcm", "property": "large polarons", "method": {"name": "r²SCAN+rVV10, by Fröhlich's model and Feynman's solution of it, from the band masses, the Born charges and the vibrations at Γ, with the response to a field in r²SCAN", "program": "dft", "known_error": "In our tests on six simple semiconductors and halides, the electrons' coupling lay within 20% of the value that follows from measurements in five (listed by Devreese, arXiv:cond-mat/0004497) and was half of it in CuCl (whose measured phonon we took from memory), and holes, edges of d or f bands and compounds of Pb, Bi or Po weren't tested."}, "notes": ["Spin–orbit coupling is left out. Where an edge is made of the levels of Bi or Te, other than s levels, it can change that carrier's mass severalfold, and the other values change with the mass.", "Masses are in electron masses, at the polar phonons' energy from each band edge, and α is the Fröhlich coupling. The model leaves out short-range forces, which can trap a carrier whatever its α.", "Here k is in the reciprocal vectors of the cell that is given.", "The remaining notes are on the crystal's structure and ground state.", "Without spin–orbit coupling, the gap in r²SCAN+rVV10 of a compound of Pb, Bi or Po can be far wider than the real one, as it is in PbTe and Bi₂Te₃.", "With spin–orbit coupling a gap in r²SCAN+rVV10 is usually too narrow, so it needn't be nearer the real one than the gap without."], "caution": "Some of these results are doubtful; see the notes after them.", "structure": {"cell": {"a": 4.537, "b": 14.76, "c": 15.5}, "sites": [["Ba", "4c", 0, 0.1119, 0.25], ["Bi", "8f", 0, 0.365, 0.0686], ["Te", "4a", 0, 0, 0], ["Te", "4c", 0, 0.4426, 0.25], ["Te", "8f", 0, 0.2703, 0.6137]], "relaxed_in": "r²SCAN+rVV10", "starting_structure": "a calculated one from the Alexandria database"}, "values": {"electron_frohlich_coupling": null, "electron_polaron_binding_meV": null, "electron_polaron_mass_m_e": null, "hole_frohlich_coupling": null, "hole_polaron_binding_meV": null, "hole_polaron_mass_m_e": null, "mean_longitudinal_polar_phonon_meV": null}, "ground_state": {"method": "r²SCAN+rVV10", "program": "dft", "energy_above_hull_meV_per_atom": 50, "magnetic_order": "none"}, "notes_on_the_results": {"notes": ["A vibration at Γ is imaginary, at 23i cm⁻¹, so the crystal would distort. That vibration's kinetic energy is 72% Te, 17% Ba and 11% Bi.", "ε∞ is 16.43. What follows is for the undistorted crystal, and leaves out any vibration that stays imaginary with the long wave's own field. By the others, 1/ε∞ − 1/ε₀, as a mean over directions, is 0.0531. The longitudinal polar modes that screen most lie between 5 and 18 meV. One mean stands for them only roughly. Of all this, only ε∞ counts as a value.", "Electrons, at the zone-boundary point k = (0, 1, 0): the conductivity mass is 0.16, and α uses ⟨√m⟩² = 0.18. Summed over the polar modes, α is 0.80, and with a mean phonon of 12 meV the length √(ħ/2mω) is 41.5 Å. The polaron is bound by 9.8 meV, and its mass is 0.19. With the band's anisotropy, the coupling is taken to add to the polaron's mass as α = 0.91 would in a round band. By direction and band, the masses run from about 0.086 to 0.55 or more, so one mass stands for them only roughly. None of these numbers for the electrons counts as a value, since the crystal would distort.", "Holes, at Γ: the conductivity mass is 0.50, and α uses ⟨√m⟩² = 0.59, over 2 bands. Summed over the polar modes, α is 1.39, and with a mean phonon of 12 meV the length √(ħ/2mω) is 23.0 Å. The polaron is bound by 17.5 meV, and its mass is 0.70. With the band's anisotropy, the coupling is taken to add to the polaron's mass as α = 1.80 would in a round band. By direction and band, the masses run from about 0.19 to 1.7 or more, so one mass stands for them only roughly. Another valley at the zone-boundary point k = (0, 1, 0), 0.07 eV further from the gap, is left out. None of these numbers for the holes counts as a value, since the crystal would distort.", "With so narrow a calculated gap, ε∞ and a light band's mass can be far off, and the polarons' values with them.", "The remaining notes are on the crystal's structure and ground state.", "Spin–orbit coupling takes the ground state's density of states at the Fermi level from 0.00 to 0.07 per eV per atom."]}, "run_times": {"this_property": ["r²SCAN+rVV10 finite-difference Γ-point phonons with their ground state, 2 runs (14 atoms): 2.7 min (48 k-points) and 6.4 min (192 k-points) on 16 vCPUs (Intel Xeon).", "r²SCAN DFPT permittivity and Born charges with their ground state (14 atoms, 48 k-points, 225-point k-mesh for the density and further k-points of its own for the field's response): 4.5 min on 16 vCPUs (Intel Xeon).", "r²SCAN+rVV10 single point with band energies, 5 runs (14 atoms, 48 k-points): from 8 s (bands at 14 k-points) to 28 s (bands at 56 k-points) on 16 vCPUs (Intel Xeon), summing to 90 s.", "Together these used 4.0 vCPU-hours."]}}